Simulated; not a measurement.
{"property": "how strain changes a hop's barrier", "host": "bixbyite Sc2O3", "formula": "Sc2O3", "defect": "an interstitial Ni", "symbol": "Ni_i", "method": "Plane-wave PAW DFT, in a supercell of 160 sites with one k-point away from Γ, Gaussian smearing of 0.01 eV and no symmetry, at 0 K and without vibrations, dispersion or spin–orbit coupling. The starts are the lowest form and the highest saddle of the lowest path for long-range travel that a search with elastic bands had found in r²SCAN, without strain and with an older build. r²SCAN relaxed the atoms to 0.005 eV/Å without strain, and to 0.01 at each strain of the series. The saddle, to twice those forces, came from a minimum-mode search that tested its curvature and order once but not its ends, and was mostly followed by relaxations across that mode and our own Newton steps along it. HSE06 and PBEsol each moved the atoms again, without strain. Each method has its own lattice and elastic constants, and its cutoff's middle is 570 eV in r²SCAN, 510 eV in HSE06 and 510 eV in PBEsol. Each relaxed cell was searched for lower electronic states. A strained one starts from the unstrained structure and magnetic order, so another form may come lower under strain. Dipoles come from the stress less the perfect supercell's, averaged over the defect's own symmetry.", "known_error": "This kind missed its check against measurements. The main methods missed five measured migration volumes, all small, by 93% of their mean size on average. Only one was in a host with a gap, germanium, where r²SCAN has the right sign but over twice the size. No saddle's anisotropy was checked. A migration volume can depend on the supercell's size, mostly in oxides and Ge. In r²SCAN a larger supercell changed 13 of 77 migration volumes by over 10% and 0.5 Å³, with a median of 19% among those. Ten of them were among the 32 in oxides, and two among the five in Ge.", "definitions": "Strain and stress are positive in tension. The conventional cell's a lies along x and its b in the plane of x and y, and tensors are listed as xx, yy, zz, yz, xz and xy. The elastic dipole is minus the formation energy's slope in the strain, with the atoms' chemical potentials fixed. The relaxation volume is that energy's slope in the pressure, where 1 Å³ is 6.24 meV/GPa. It's the crystal's change of volume at a fixed number of sites. An atom's listed neighbours are only its nearest, and may leave out bonds that are over about a tenth longer. The barrier is the saddle's energy over the lowest form's, which needn't lie beside it, and leaves out the defect's formation. The migration dipole is the saddle's less the mean over the lowest form's orientations, and a positive migration volume means that pressure raises the barrier. Under biaxial strain the crystal is a film on the named plane with a free face, and under uniaxial stress a bar along the named direction with free sides, both by linear elasticity. Slopes are for the printed orientation under each equivalent plane or direction. The series takes at each sign the one that lowers the energy most, as if the defect could turn, and does so for the form and the saddle separately, so it gives the easiest copy of this hop, which needn't be enough for long-range travel. The barrier's slopes hold only while a strain splits the lowest form's orientations by less than kT.", "notes": ["This charge needn't be the stable one at a given Fermi level.", "The series changes the barrier by more than the margin at which the search met another form. No such rival was strained, so at the larger strains this needn't be the barrier to travel."], "host_crystal": {"space_group": "Ia-3", "a_b_c_Å": {"r²SCAN": [9.834, 9.834, 9.834], "HSE06": [9.825, 9.825, 9.825], "PBEsol": [9.788, 9.788, 9.788]}, "volume_per_atom_Å3": {"r²SCAN": 11.89, "HSE06": 11.85, "PBEsol": 11.72}, "bulk_modulus_GPa": {"r²SCAN": 182, "HSE06": 182, "PBEsol": 179}, "elastic_constants_in_r²SCAN_GPa": {"C11": 288, "C12": 129, "C44": 93}, "band_gap_eV": {"r²SCAN": 4.44, "HSE06": 5.71, "PBEsol": 3.86}, "gap_under_pressure_meV_per_GPa": {"r²SCAN": 8.3, "HSE06": 8.1, "PBEsol": 6.1}}, "lowest_form": {"charge": 0, "net_spin_μB": 0, "structure_in_r²SCAN": {"point_group_within_0.1_Å": "1", "in_words": "One Ni lies between the sites, with 3 O at 1.86 to 1.94 Å, 2 Sc at 2.28 to 2.36 Å and 2 Sc at 2.59 to 2.67 Å.", "nearest_atoms_Å": ["Ni 0.00 0.00 0.00", "O 0.97 -1.45 0.65", "O -1.55 0.93 0.47", "O 0.43 0.90 -1.67", "Sc -0.59 -0.56 2.13", "Sc 2.10 -0.48 -0.96", "Sc -0.51 2.48 -0.55", "Sc -0.48 -2.57 -0.54"]}, "Bader_charges_and_volumes_in_r²SCAN": "Ni +0.27 e and 11.7 Å³; the perfect host's O -1.40 e and 14.1 Å³; the perfect host's Sc +2.10 e and 8.6 Å³", "elastic_dipole_eV": {"r²SCAN": [11.2, 11.9, 10.5, -1.2, -2.7, -1.7], "HSE06": [11.2, 11.9, 10.5, -1.4, -2.7, -1.8], "PBEsol": [10.8, 11.3, 10.3, -0.8, -3.3, -1.4]}, "relaxation_volume_Å3": {"r²SCAN": 9.9, "HSE06": 9.8, "PBEsol": 9.7}}, "saddle": {"charge": 0, "net_spin_μB": 0, "structure_in_r²SCAN": {"point_group_within_0.1_Å": "1", "in_words": "One Ni lies between the sites, with 3 O at 2.07 to 2.08 Å, 2 Sc at 2.31 Å, 2 O at 2.38 to 2.40 Å and 2 Sc at 2.54 to 2.55 Å.", "nearest_atoms_Å": ["Ni 0.00 0.00 0.00", "O -0.17 2.07 0.00", "O -2.07 0.02 -0.02", "O 2.06 -0.30 0.04", "Sc -1.20 1.06 1.66", "Sc 1.38 1.10 -1.49", "O 0.39 -0.34 2.32", "O 0.02 -0.45 -2.36", "Sc 1.24 -1.91 1.14", "Sc -1.50 -1.55 -1.35"]}, "Bader_charges_and_volumes_in_r²SCAN": "Ni +0.33 e and 11.1 Å³", "elastic_dipole_eV": {"r²SCAN": [1.1, 13.7, 12.6, 1.6, -2.0, -0.3], "HSE06": [2.7, 12.9, 11.6, 1.2, -1.8, -0.4], "PBEsol": [1.2, 13.1, 12.1, 1.4, -2.2, -0.4]}, "relaxation_volume_Å3": {"r²SCAN": 8.0, "HSE06": 7.9, "PBEsol": 7.9}}, "hop": {"largest_moves_between_its_ends": "Ni by (1.4, 0.0, 1.5) Å", "barrier_eV": {"r²SCAN": 0.8, "HSE06": 0.81, "PBEsol": 0.83}, "migration_dipole_eV": {"r²SCAN": [-10.1, 2.5, 1.4, 1.6, -2.0, -0.3], "HSE06": [-8.5, 1.7, 0.4, 1.2, -1.8, -0.4], "PBEsol": [-9.6, 2.4, 1.3, 1.4, -2.2, -0.4]}, "migration_volume_Å3": {"r²SCAN": -1.8, "HSE06": -1.9, "PBEsol": -1.8}, "slopes_of_the_barrier": {"meV_per_%_of_biaxial_strain": {"(0 0 1)": {"r²SCAN": 89, "HSE06": 72, "PBEsol": 85}, "(0 1 0)": {"r²SCAN": 110, "HSE06": 96, "PBEsol": 105}, "(1 0 0)": {"r²SCAN": -131, "HSE06": -95, "PBEsol": -125}}, "meV_per_%_of_strain_under_uniaxial_stress": {"[1 1 0]": {"r²SCAN": 38, "HSE06": 32, "PBEsol": 37}, "[1 -1 0]": {"r²SCAN": 30, "HSE06": 23, "PBEsol": 27}, "[1 0 -1]": {"r²SCAN": 17, "HSE06": 15, "PBEsol": 12}, "[1 0 1]": {"r²SCAN": 66, "HSE06": 58, "PBEsol": 67}, "[0 1 -1]": {"r²SCAN": -31, "HSE06": -21, "PBEsol": -30}, "[0 1 1]": {"r²SCAN": -69, "HSE06": -51, "PBEsol": -65}}}, "classical_rates_with_an_assumed_prefactor_of_1e13_per_s": {"at_400_°C": {"log10_of_hops_per_s": {"r²SCAN": 7.0, "HSE06": 6.9, "PBEsol": 6.8}, "factor_at_1_GPa_of_pressure": {"r²SCAN": 1.2, "HSE06": 1.2, "PBEsol": 1.2}, "range_of_the_methods_in_decades": 0.2}}}, "agreement_of_the_methods": "Each of the defect's volumes and slopes has 3 methods. Of the 12 that aren't close to zero, they agree on every sign, and their range is a median 17% of the largest size.", "series_in_r²SCAN": {"hydrostatic_pressure": {"volume_change_%": [-1.5, 0.0, 1.5], "pressure_GPa": [2.83, 0.0, -2.64], "lowest_form": {"change_in_formation_energy_meV": [172, 0, -165], "mean_distance_from_Ni_to_its_3_nearest_O_Å": [1.884, 1.892, 1.899]}, "saddle": {"change_in_formation_energy_meV": [140, 0, -135], "mean_distance_from_Ni_to_its_3_nearest_O_Å": [2.071, 2.077, 2.081]}, "barrier_eV": [0.772, 0.804, 0.833]}, "biaxial_strain_on_(0 0 1)_unless_another_is_named": {"strain_%": [-2.0, -1.0, 0.0, 1.0, 2.0], "stress_GPa": [-6.42, -3.11, 0.0, 2.92, 5.64], "volume_change_per_unit_strain": 1.1, "lowest_form": {"plane": ["(0 1 0)", "(0 1 0)", null, "(0 0 1)", "(0 0 1)"], "change_in_formation_energy_meV": [224, 111, 0, -136, -272], "mean_distance_from_Ni_to_its_3_nearest_O_Å": [1.888, 1.89, 1.892, 1.9, 1.91]}, "saddle": {"plane": ["(0 1 0)", "(0 1 0)", null, "(1 0 0)", "(1 0 0)"], "change_in_formation_energy_meV": [32, 14, 0, -265, -541], "mean_distance_from_Ni_to_its_3_nearest_O_Å": [2.061, 2.068, 2.077, 2.057, 2.049]}, "barrier_eV": [0.612, 0.707, 0.804, 0.675, 0.535]}, "uniaxial_stress_along_[1 1 0]_unless_another_is_named": {"strain_%": [-1.0, 0.0, 1.0], "stress_GPa": [-2.34, 0.0, 2.25], "volume_change_per_unit_strain": 0.42, "lowest_form": {"direction": ["[1 0 1]", null, "[1 0 -1]"], "change_in_formation_energy_meV": [6, 0, -74], "mean_distance_from_Ni_to_its_3_nearest_O_Å": [1.89, 1.892, 1.892]}, "saddle": {"direction": ["[1 0 1]", null, "[0 1 1]"], "change_in_formation_energy_meV": [-22, 0, -120], "mean_distance_from_Ni_to_its_3_nearest_O_Å": [2.067, 2.077, 2.066]}, "barrier_eV": [0.776, 0.804, 0.758]}}, "run_times": ["r²SCAN relaxation and search for lower states of the perfect supercell, in the DFT code (160 atoms): 311 s on 8 vCPUs (AMD EPYC).", "r²SCAN relaxation and search for lower states, in the DFT code (161 atoms): 908 s on 8 vCPUs (AMD EPYC 9755).", "r²SCAN relaxations and searches for lower states under strain of the perfect supercell, in the DFT code, 7 runs (160 atoms): 551 to 1,122 s each on 8 vCPUs (AMD EPYC).", "r²SCAN relaxations and searches for lower states under strain, in the DFT code (161 atoms): 7,249 s on 8 vCPUs (AMD EPYC 9755).", "r²SCAN saddle search and search for lower states, in the DFT code (161 atoms): 2,818 s on 8 vCPUs (AMD EPYC 9755).", "r²SCAN saddle searches and searches for lower states under strain, in the DFT code (161 atoms): 8,395 s on 8 vCPUs (AMD EPYC 9755).", "HSE06 relaxation and search for lower states of the perfect supercell, in the DFT code (160 atoms): 33 s on one H200.", "HSE06 relaxation and search for lower states, in the DFT code (161 atoms): 57 s on one H100.", "HSE06 saddle search and search for lower states, in the DFT code (161 atoms): 58 s on one H100.", "PBEsol relaxation and search for lower states of the perfect supercell, in the DFT code (160 atoms): 114 s on 8 vCPUs (AMD EPYC).", "PBEsol relaxation and search for lower states, in the DFT code (161 atoms): 228 s on 8 vCPUs (AMD EPYC 9755).", "PBEsol saddle search and search for lower states, in the DFT code (161 atoms): 309 s on 8 vCPUs (AMD EPYC 9755)."]}